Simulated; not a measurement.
{"formula": "BaCr10S16", "space_group": "P-1", "property": "band gap", "method": {"name": "HSE06, without phonons or spin–orbit coupling", "program": "dft", "known_error": "In our tests on 44 magnetic insulators of 3d metals, HSE06 missed the measured gap, mostly an edge of absorption, by 0.7 eV on average, and was usually too wide."}, "notes": ["Whether the gap is direct is left open, since the calculated cell is nearly 2 copies of a smaller one, whose bands it folds together.", "HSE06 can open a false gap in a magnetic chalcogenide, pnictide or intermetallic compound of V, Cr, Fe, Co or Ni that is really a metal, or make a real gap far too wide: in one of our tests three times the measured one.", "The remaining notes are on the crystal's structure and ground state.", "r²SCAN can choose the wrong magnetic order, or give one to a crystal that really has none."], "caution": "The crystal's structure or ground state is in some doubt; see the notes after the results.", "values": {"band_gap_eV": 2.04, "gap_type": null, "least_direct_gap_eV": null}, "structure": {"cell": {"a": 6.909, "b": 9.1, "c": 9.274, "alpha": 71.96, "beta": 68.11, "gamma": 79.05}, "sites": [["Ba", "1a", 0, 0, 0], ["Cr", "1b", 0, 0, 0.5], ["Cr", "1f", 0.5, 0, 0.5], ["Cr", "2i", 0.1604, 0.3161, 0.5208], ["Cr", "2i", 0.1836, 0.5863, 0.8383], ["Cr", "2i", 0.3161, 0.4087, 0.1622], ["Cr", "2i", 0.3405, 0.6829, 0.4775], ["S", "2i", 0.0406, 0.5226, 0.6581], ["S", "2i", 0.1297, 0.8296, 0.325], ["S", "2i", 0.1585, 0.335, 0.0121], ["S", "2i", 0.2104, 0.8479, 0.6554], ["S", "2i", 0.2892, 0.1521, 0.3458], ["S", "2i", 0.338, 0.662, 0.9891], ["S", "2i", 0.3692, 0.1705, 0.675], ["S", "2i", 0.46, 0.4778, 0.3417]], "relaxed_in": "r²SCAN", "starting_structure": "a calculated one from the Materials Project"}, "ground_state": {"method": "r²SCAN", "program": "dft", "energy_above_hull_meV_per_atom": 0, "band_gap_eV": 1.32, "magnetic_order": "ferrimagnetic"}, "notes_on_the_results": {"notes": ["The remaining notes are on the crystal's structure and ground state.", "Its opposed Cr moments are equal, as in an antiferromagnet, and it counts as ferrimagnetic only because no symmetry relates their sites.", "In its magnetic order, a distortion shifts atoms by up to 0.06 Å, which is averaged out in the structure that is given."]}, "run_times": {"this_property": ["HSE06 single point with band energies (27 atoms, 18 k-points, bands at 10 k-points, spin-polarised): 2.5 min on 32 vCPUs (AMD EPYC)."]}}